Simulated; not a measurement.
{"formula": "MgAu2F8", "space_group": "C2/m", "property": "lattice thermal conductivity", "of": {"temperature_K": 600}, "method": {"name": "the phonons' Boltzmann equation by relaxation times, with three-phonon and isotope scattering, and wave-like tunnelling between branches, on forces from r²SCAN+rVV10", "program": "The DFT code and phono3py 4.13, with our own scripts for the force constants", "known_error": "In our tests near 300 K, some in PBEsol, crystals that were too anharmonic for this method or had imaginary modes came out at 0.3 to 4 times the measured value."}, "notes": ["The crystal is taken as perfectly ordered, and any mixing of its elements on one kind of site, as in a solid solution, would usually lower the conductivity, and greatly if their masses differ widely.", "An element's sites are numbered in the order in which the structure lists them.", "Wavevectors q are in the reciprocal axes of the conventional cell.", "The values leave out spin–orbit coupling.", "The remaining notes are on the crystal's structure and ground state.", "In our tests on compounds of Rh, Ir, Pd, Pt or Au with oxygen or a halogen, the gap in r²SCAN+rVV10 was typically 30 to 50% narrower than HSE06's, which may itself be too wide."], "caution": "Some of these results are doubtful; see the notes after them.", "values": {"conductivity_W_per_m_K": null}, "structure": {"cell": {"a": 8.841, "b": 6.432, "c": 5.321, "beta": 102.71}, "sites": [["Mg", "2a", 0, 0, 0], ["Au", "4i", 0.3515, 0, 0.7438], ["F", "4i", 0.1317, 0, 0.7485], ["F", "4i", 0.4323, 0, 0.2565], ["F", "8j", 0.1427, 0.1983, 0.2373]], "relaxed_in": "r²SCAN+rVV10", "starting_structure": "a calculated one from the Alexandria database"}, "ground_state": {"method": "r²SCAN+rVV10", "program": "dft", "energy_above_hull_meV_per_atom": 21, "magnetic_order": "none"}, "notes_on_the_results": {"notes": ["The conductivity isn't settled, since the fitted force constants give imaginary phonons, among them one of 16i cm⁻¹ at q = (0, 0, 1/2) (in the Brillouin zone of C2/m), with 98% of its kinetic energy on F (49% on F3 and 25% on F2), so the crystal may be unstable at 0 K in this method, though the error from the fit or the k-points can be as large in a soft mode.", "With the imaginary modes simply left out, phono3py gives 1.2 W/(m K) at 600 K, as a mean over directions, with principal values from 0.41 to 1.8. That is by relaxation times and tunnelling, and without four-phonon scattering. It may be far off, and counts as no value. In our test in DFT, five real crystals with modes of up to 110i cm⁻¹ came out at 0.3 to 1.9 times their measured conductivities.", "Its harmonic spectrum, by frozen waves, leaves it unsettled whether any mode is imaginary. The lowest came out at 6i cm⁻¹ at q = (0, 0, 1/4).", "The remaining notes are on the crystal's structure and ground state.", "The crystal lies 21 meV per atom above another structure of this formula, a measured one (COD 1510402) in space group P2_1/c."]}, "run_times": {"this_property": ["Drawing of randomly displaced supercells: 1 s on 4 vCPUs (Intel Xeon).", "r²SCAN+rVV10 single point, 90 runs: from 5 s to 18 s (both of those: 55 atoms, 6 k-points) on 16 vCPUs, summing to 13 min.", "r²SCAN+rVV10 single point, 42 runs: from 11 s (33 atoms, 6 k-points) to 23 s (33 atoms, 12 k-points) on 4 vCPUs (Intel Xeon), summing to 12 min.", "r²SCAN DFPT permittivity and Born charges with their ground state (11 atoms, 105 k-points, further k-points of its own for the field's response): 23 s on 16 vCPUs (AMD EPYC).", "phono3py, harmonic phonons, after a fit of force constants to given forces (11 atoms, 810 q-points): 85 s on 16 vCPUs (AMD EPYC).", "phono3py, phonon Boltzmann transport by relaxation times with three-phonon scattering, after a fit of force constants to given forces (11 atoms, 810 q-points): 4.0 min on 16 vCPUs (Intel Xeon).", "Together these used 5.7 vCPU-hours."]}}